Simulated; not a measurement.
{"formula": "CaMg30VO32", "space_group": "P4/mmm", "property": "electric field gradients and quadrupole couplings", "method": {"name": "r²SCAN+U (U = 1 eV on V)", "program": "dft", "known_error": "In our tests on 74 crystals, none a known magnet or with a U, 83 quadrupole couplings lay typically 10% from the measured ones, but small ones can be far off, and in four salts with nearly degenerate d orbitals Fe's Mössbauer splittings were mostly 1.6 to 3 times too large."}, "notes": ["The gradients are for atoms at rest. Vzz is the tensor's principal value of largest size. A coupling is the size of eQVzz/h, for the isotope's tabulated quadrupole moment Q (Stone, IAEA, INDC(NDS)-0833, 2021). A site's number counts its element's sites in the structure's order.", "The gradients are those of the magnetic state, whose order, uneven filling of the orbitals or slight distortion can give a site a gradient or an asymmetry that the structure's symmetry forbids. Where it makes a site's atoms differ, the largest is given. An NQR line leaves out the hyperfine field of that order, which would split it.", "The remaining notes are on the crystal's structure and ground state.", "In our tests on oxides, the gap in r²SCAN with a U missed measured ones by 0.5 eV on average, and was about as often too wide as too narrow.", "r²SCAN+U can choose the wrong magnetic order, or give one to a crystal that really has none."], "caution": "Some of these results are doubtful; see the notes after them.", "values": {"sites": {"Ca": {"Vzz_1e21_V_per_m2": 0.098, "asymmetry": 0.0, "isotope": "43Ca", "quadrupole_coupling_size_MHz": 0.096, "highest_NQR_line_MHz": 0.021}, "Mg1": {"Vzz_1e21_V_per_m2": -1.86, "asymmetry": 0.0, "isotope": "25Mg", "quadrupole_coupling_size_MHz": 8.94, "highest_NQR_line_MHz": 2.68}, "Mg2": {"Vzz_1e21_V_per_m2": -0.3, "asymmetry": 0.0, "isotope": "25Mg", "quadrupole_coupling_size_MHz": 1.45, "highest_NQR_line_MHz": 0.434}, "Mg3": {"Vzz_1e21_V_per_m2": 0.29, "asymmetry": 0.44, "isotope": "25Mg", "quadrupole_coupling_size_MHz": 1.39, "highest_NQR_line_MHz": 0.403}, "Mg4": {"Vzz_1e21_V_per_m2": -1.67, "asymmetry": 0.32, "isotope": "25Mg", "quadrupole_coupling_size_MHz": 8.04, "highest_NQR_line_MHz": 2.36}, "Mg5": {"Vzz_1e21_V_per_m2": 0.27, "asymmetry": 0.68, "isotope": "25Mg", "quadrupole_coupling_size_MHz": 1.31, "highest_NQR_line_MHz": 0.365}, "Mg6": {"Vzz_1e21_V_per_m2": -0.049, "asymmetry": 0.92, "isotope": "25Mg", "quadrupole_coupling_size_MHz": 0.235, "highest_NQR_line_MHz": 0.063}, "Mg7": {"Vzz_1e21_V_per_m2": -0.191, "asymmetry": 0.57, "isotope": "25Mg", "quadrupole_coupling_size_MHz": 0.918, "highest_NQR_line_MHz": 0.261}, "Mg8": {"Vzz_1e21_V_per_m2": 0.049, "asymmetry": 0.53, "isotope": "25Mg", "quadrupole_coupling_size_MHz": 0.235, "highest_NQR_line_MHz": 0.067}, "V": {"Vzz_1e21_V_per_m2": 0.6, "asymmetry": 0.0, "Vzz_axis": "along c (towards a neighbouring O)", "isotope": "51V", "quadrupole_coupling_size_MHz": 0.752, "highest_NQR_line_MHz": 0.161}, "O1": {"Vzz_1e21_V_per_m2": -2.62, "asymmetry": 0.0, "isotope": "17O", "quadrupole_coupling_size_MHz": 1.62, "highest_NQR_line_MHz": 0.487}, "O2": {"Vzz_1e21_V_per_m2": 0.91, "asymmetry": 0.0, "isotope": "17O", "quadrupole_coupling_size_MHz": 0.565, "highest_NQR_line_MHz": 0.17}, "O3": {"Vzz_1e21_V_per_m2": 0.36, "asymmetry": 0.55, "isotope": "17O", "quadrupole_coupling_size_MHz": 0.222, "highest_NQR_line_MHz": 0.063}, "O4": {"Vzz_1e21_V_per_m2": -2.64, "asymmetry": 0.05, "isotope": "17O", "quadrupole_coupling_size_MHz": 1.63, "highest_NQR_line_MHz": 0.49}, "O5": {"Vzz_1e21_V_per_m2": 0.42, "asymmetry": 0.27, "isotope": "17O", "quadrupole_coupling_size_MHz": 0.26, "highest_NQR_line_MHz": 0.077}, "O6": {"Vzz_1e21_V_per_m2": 0.81, "asymmetry": 0.68, "isotope": "17O", "quadrupole_coupling_size_MHz": 0.5, "highest_NQR_line_MHz": 0.139}, "O7": {"Vzz_1e21_V_per_m2": -0.153, "asymmetry": 0.73, "isotope": "17O", "quadrupole_coupling_size_MHz": 0.095, "highest_NQR_line_MHz": 0.026}, "O8": {"Vzz_1e21_V_per_m2": 0.074, "asymmetry": 0.78, "isotope": "17O", "quadrupole_coupling_size_MHz": 0.046, "highest_NQR_line_MHz": 0.012}}}, "structure": {"cell": {"a": 8.466, "c": 8.464}, "sites": [["Ca", "1a", 0, 0, 0], ["Mg", "1b", 0, 0, 0.5], ["Mg", "1d", 0.5, 0.5, 0.5], ["Mg", "2e", 0, 0.5, 0.5], ["Mg", "2f", 0, 0.5, 0], ["Mg", "4j", 0.2526, 0.2526, 0], ["Mg", "4k", 0.2503, 0.2503, 0.5], ["Mg", "8s", 0.2531, 0, 0.253], ["Mg", "8t", 0.2498, 0.5, 0.2507], ["V", "1c", 0.5, 0.5, 0], ["O", "2g", 0, 0, 0.2627], ["O", "2h", 0.5, 0.5, 0.2546], ["O", "4i", 0, 0.5, 0.2527], ["O", "4l", 0.2623, 0, 0], ["O", "4m", 0.252, 0, 0.5], ["O", "4n", 0.2473, 0.5, 0], ["O", "4o", 0.2502, 0.5, 0.5], ["O", "8r", 0.2501, 0.2501, 0.2498]], "relaxed_in": "r²SCAN+U (U = 1 eV on V)", "starting_structure": "a calculated one from the Materials Project"}, "ground_state": {"method": "r²SCAN+U", "program": "dft", "energy_above_hull_meV_per_atom": 20, "magnetic_order": "ferromagnetic", "kind_of_order_is_decided_in_this_method": false}, "notes_on_the_results": {"notes": ["By Löwdin's projections, V's d orbitals hold 3.71 electrons, and dxy + dx²−y² − (dxz + dyz)/2 − dz² is +0.01, with z along the axis of Vzz. These counts move charge from anions to cations, so they compare only between sites with like neighbours, and to about 0.03 electron. A positive imbalance makes Vzz more positive, but uneven p orbitals, which aren't counted, often outweigh it.", "Where the asymmetry is near 1, Vzz's sign and axis say little.", "The remaining notes are on the crystal's structure and ground state.", "The lowest calculated mixture of competing phases rests on the fitted energy of V, with which that metal's compounds are usually off by 0.1 eV for each of its atoms, and seldom by over 0.3. Alloys and other metal-rich compounds of V are left out in r²SCAN+U, and one of them might lower the mixture.", "The magnetic order is undecided, since the lowest states are too close to rank with confidence. The spins lie 8.5 Å or more apart and hardly couple, so they would be paramagnetic at all but the lowest temperatures."]}, "run_times": {"this_property": ["r²SCAN+U single point with electric field gradients (64 atoms, 128 k-points, spin-polarised): 2.0 min on 16 vCPUs (Intel Xeon).", "r²SCAN+U single point (64 atoms, 128 k-points, spin-polarised): 2.4 min on 16 vCPUs (Intel Xeon).", "Together these used 71 vCPU-minutes."]}}